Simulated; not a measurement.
{"formula": "LaMgCu2", "space_group": "P6_3/mmc", "property": "Bader charges", "method": {"name": "r²SCAN, with Bader's analysis of the density", "program": "our DFT code", "known_error": "In our tests on over 100 crystals, our DFT code's and VASP's mean charges of an element differed by 0.01 e in the median, and by about 0.3 e at most, in perchlorates, where our DFT code's match a calculation with all the electrons."}, "notes": ["A Bader charge is not an oxidation state: in a salt it's usually smaller, and in an alloy it also counts how the atoms share the space.", "Our own script averages the atoms' charges, and gives any maximum of the density on a bond between two like atoms of a non-metal or metalloid to those atoms.", "Electrons between the atoms, as in an electride, count as an atom's unless the density has a maximum there."], "caution": "The crystal's structure or ground state is in some doubt; see the notes after the results.", "values": {"mean_charges_e": {"La": 1.26, "Mg": 1.37, "Cu": -1.32}, "mean_basin_volumes_Å3": {"La": 25.0, "Mg": 8.4, "Cu": 25.0}}, "structure": {"cell": {"a": 4.554, "c": 9.292}, "sites": [["La", "2c", "1/3", "2/3", 0.25], ["Mg", "2a", 0, 0, 0], ["Cu", "4f", "1/3", "2/3", 0.5599]], "relaxed_in": "r²SCAN", "starting_structure": "a calculated one from the Materials Project"}, "ground_state": {"method": "r²SCAN", "program": "our DFT code", "energy_above_hull_meV_per_atom": 29, "magnetic_order": "none"}, "notes_on_the_results": {"notes": ["The remaining notes are on the crystal's structure and ground state.", "Learned potentials relaxed some other structures of this formula and put them higher, and DFT didn't calculate them, so one may still be lower."]}, "run_times": {"this_property": ["Our DFT code, r²SCAN single point with Bader charges (8 atoms, 726 k-points): 17 s on 4 vCPUs (Intel Xeon)."]}}